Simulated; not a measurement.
{"formula": "NbRh5", "space_group": "Cmmm", "property": "electric field gradients and quadrupole couplings", "method": {"name": "r²SCAN", "program": "dft", "known_error": "In our tests on 74 crystals, 83 quadrupole couplings of various elements lay typically 10% from the measured ones, and within 25% four times in five, though small ones can be far off."}, "notes": ["The gradients are for atoms at rest. Vzz is the tensor's principal value of largest size. A coupling is the size of eQVzz/h, for the isotope's tabulated quadrupole moment Q (Stone, IAEA, INDC(NDS)-0833, 2021). A site's number counts its element's sites in the structure's order."], "caution": "Some of these results are doubtful; see the notes after them.", "values": {"sites": {"Nb": {"Vzz_1e21_V_per_m2": 2.45, "asymmetry": 0.37, "Vzz_axis": "along c", "isotope": "93Nb", "quadrupole_coupling_size_MHz": 19.0, "highest_NQR_line_MHz": 3.13}, "Rh1": {"Vzz_1e21_V_per_m2": -3.58, "asymmetry": 0.21}, "Rh2": {"Vzz_1e21_V_per_m2": -1.59, "asymmetry": 0.95}, "Rh3": {"Vzz_1e21_V_per_m2": -1.56, "asymmetry": 0.71}}}, "structure": {"cell": {"a": 3.849, "b": 11.506, "c": 3.863}, "sites": [["Nb", "2a", 0, 0, 0], ["Rh", "2c", 0.5, 0, 0.5], ["Rh", "4i", 0, 0.3373, 0], ["Rh", "4j", 0, 0.1683, 0.5]], "relaxed_in": "r²SCAN", "starting_structure": "a calculated one from the Alexandria database"}, "ground_state": {"method": "r²SCAN", "program": "dft", "energy_above_hull_meV_per_atom": 12, "magnetic_order": "none"}, "notes_on_the_results": {"notes": ["By Löwdin's projections, Nb's d orbitals hold 4.08 electrons, and dxy + dx²−y² − (dxz + dyz)/2 − dz² is +0.05, with z along the axis of Vzz. These counts move charge from anions to cations, so they compare only between sites with like neighbours, and to about 0.03 electron. A positive imbalance makes Vzz more positive, but uneven p orbitals, which aren't counted, often outweigh it.", "At Rh1, Rh2 and Rh3, a coarser mesh of k-points may change the gradient by up to a quarter, or by 0.04 × 10²¹ V/m² where it is small.", "Where the asymmetry is near 1, Vzz's sign and axis say little."]}, "run_times": {"this_property": ["r²SCAN single point with electric field gradients (6 atoms, 4,500 k-points): 15 s on 16 vCPUs (AMD EPYC).", "r²SCAN single point with electric field gradients (6 atoms, 2,112 k-points): 24 s on 4 vCPUs (AMD EPYC).", "r²SCAN single point (6 atoms, 972 k-points): 17 s on 4 vCPUs (AMD EPYC).", "Together these used 6.7 vCPU-minutes."]}}